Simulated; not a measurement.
{"series": "Knocking atoms off bare W(110), then modified (added Cl: 4 in the cell, or 4.7 per nm²), along the normal", "what_changes": "the kicked atoms", "about": "These values are gathered from the members' own records, and the series may have further members that aren't given here. A pair of members is compared in the methods that have both. The methods disagree on it if two put it in opposite orders, each by more than any stated margin, and it's otherwise too close to tell if one is within that margin. Signs are counted likewise. A percentage is null where the mean size is within the margin. Agreement between methods doesn't show that they're right.", "quantities": [{"quantity": "the least kick that takes it off, in eV", "methods_and_checks": ["Molecular dynamics in r²SCAN in VASP, on few k-points, with each threshold found to within 3%. Where surfaces are compared, each has one site, chosen for its few bonds to the host, and beside a foreign atom if any is. It needn't be the easiest site. A group's atoms all get the same velocity, and the threshold for a recoil of just one of them could be quite different. A sample was searched again in other functionals. Three thresholds in r²SCAN were checked against electron-beam damage. A threshold's largest part is the energy to free an atom, which was checked by 24 elements' cohesive energies, without zero-point or spin–orbit terms. In r²SCAN those are a mean of 0.36 eV (6%) off, and the differences between elements 0.51 eV (25%), of which 94% have the right sign. The three thresholds meet the marks that were set beforehand, but those differences miss theirs, of 20%, so a comparison between elemental solids is rough."], "members": [{"member": "Cl from atom 60, with 3 bonds to W", "r²SCAN": 4.33}, {"member": "W from atom 50, with 12 bonds to Cl and W", "note": "It probably has to squeeze past another atom.", "r²SCAN": 13.0}, {"member": "WCl from atom 50, with 13 bonds to Cl and W", "note": "It probably has to squeeze past another atom.", "r²SCAN": 13.1}, {"member": "WCl₂ from atom 50, with 14 bonds to W", "note": "Its own record lists doubts.", "r²SCAN": 11.7}]}, {"quantity": "the frozen removal energy, in eV", "methods_and_checks": ["In VASP, on few k-points. The energy to take the kicked atoms far away with every atom frozen, theirs and the slab's, as single points on the r²SCAN structure. The slab and the free atoms are each neutral, and each the lowest that a few starting spins led to. The other methods start from r²SCAN's electronic states, and only rVV10 has long-range dispersion. Nothing relaxes, so it's more than a desorption energy. It can't be measured."], "members": [{"member": "Cl from atom 60, with 3 bonds to W", "r²SCAN": 4.26, "r²SCAN+rVV10": 4.45, "PBEsol": 4.59, "RPBE": 3.69}, {"member": "W from atom 50, with 12 bonds to Cl and W", "r²SCAN": 9.29, "r²SCAN+rVV10": 9.73, "PBEsol": 10.76, "RPBE": 8.63}, {"member": "WCl from atom 50, with 13 bonds to Cl and W", "r²SCAN": 10.35, "r²SCAN+rVV10": 10.94, "PBEsol": 11.75, "RPBE": 9.16}, {"member": "WCl₂ from atom 50, with 14 bonds to W", "note": "Its own record lists doubts.", "r²SCAN": 12.25, "r²SCAN+rVV10": 12.98, "PBEsol": 13.46, "RPBE": 10.54}], "agreement": {"margin": 0.1, "all methods": {"on_each_member's_sign": {"agree": 4, "disagree": 0}, "on_each_pair's_order": {"agree": 6, "disagree": 0}}, "r²SCAN+rVV10 against r²SCAN": {"on_each_member's_sign": {"agree": 4, "disagree": 0}, "on_each_pair's_order": {"agree": 6, "disagree": 0}, "mean_difference": 0.488, "mean_absolute_difference_as_percent_of_the_mean_size": 5.4, "mean_absolute_difference_in_changes_between_members_as_percent_of_their_mean_size": 7.1}, "PBEsol against r²SCAN": {"on_each_member's_sign": {"agree": 4, "disagree": 0}, "on_each_pair's_order": {"agree": 6, "disagree": 0}, "mean_difference": 1.1, "mean_absolute_difference_as_percent_of_the_mean_size": 12.2, "mean_absolute_difference_in_changes_between_members_as_percent_of_their_mean_size": 14.4}, "RPBE against r²SCAN": {"on_each_member's_sign": {"agree": 4, "disagree": 0}, "on_each_pair's_order": {"agree": 6, "disagree": 0}, "mean_difference": -1.03, "mean_absolute_difference_as_percent_of_the_mean_size": 11.4, "mean_absolute_difference_in_changes_between_members_as_percent_of_their_mean_size": 15.8}}}]}